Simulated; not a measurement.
{"formula": "SrAgBr6", "space_group": "P-1", "property": "relaxed structure and formation energy", "method": {"name": "r²SCAN+rVV10", "program": "dft"}, "notes": ["A learned potential took the relaxation's first steps, and DFT finished it. No distortion of lower symmetry was looked for, except any that an order of spins or orbitals brings, so the crystal may be unstable against one.", "The hull is built from a list of measured and predicted phases of these elements, in the same method. Most of those were relaxed by a learned potential and then loosely by DFT, which in a few left the potential's cell as it was.", "In our tests the cohesive energies of 22 transition metals missed by 0.4 eV per atom on average, and a compound carries its elements' errors in proportion.", "A label such as Br1 counts that element's sites, in the structure's order.", "The formation energy is relative to fcc Ag, fcc Sr (ferromagnetic in r²SCAN+rVV10, unlike the real metal; the moments lower that metal by about 8 meV per Sr atom) and solid Br₂.", "Our list of phases has no other structure of this formula, so none was compared.", "Its gap is called direct or indirect in the zone of the magnetic cell, which is twice as large as the crystal's primitive cell and folds its bands.", "r²SCAN+rVV10 can choose the wrong magnetic order, or give one to a crystal that really has none."], "caution": "Some of these results are doubtful; see the notes after them.", "values": {"formation_energy_eV_per_atom": -0.969, "energy_above_hull_meV_per_atom": 56, "cohesive_energy_eV_per_atom": 2.72, "band_gap_eV": 0.38, "gap_is_direct": false, "least_direct_gap_eV": 0.46, "density_g_per_cm3": 4.17, "volume_Å3_per_atom": 33.58, "magnetic_order": "antiferromagnetic", "kind_of_order_is_decided_in_this_method": true, "net_moment_μB_per_formula_unit": 0.0, "dimensions_of_bonding": 3, "is_polar": false, "nearest_neighbours_Å": {"Br–Br": 2.42, "Ag–Br": 2.58, "Sr–Br": 3.06}, "neighbours": {"Ag": "6 Br (2 at 2.58, 2 at 2.64 and 2 at 3.24 Å) [AgBr₆ octahedron, uneven bonds, angles 77 to 103°]", "Sr": "8 Br at 3.06 to 3.27 Å", "Br1": "1 Ag at 2.58 Å and 2 Sr at 3.06 and 3.10 Å", "Br2": "2 Ag at 2.64 and 3.24 Å, 1 Br at 2.93 Å and 1 Sr at 3.23 Å", "Br3": "2 Br at 2.42 and 2.93 Å (172° apart) and 1 Sr at 3.27 Å"}, "lowest_mixture_of_other_formulas": [{"formula": "SrBr2", "space_group": "P4/n", "share_of_atoms": 0.375, "formation_energy_eV_per_atom": -2.424, "structure_is_from": "the Materials Project"}, {"formula": "Br2", "share_of_atoms": 0.333}, {"formula": "Ag3Br4", "space_group": "C2/m", "share_of_atoms": 0.292, "formation_energy_eV_per_atom": -0.397, "structure_is_by_analogy": true}], "energy_above_that_mixture_meV_per_atom": 56}, "structure": {"cell": {"a": 4.602, "b": 7.689, "c": 7.697, "alpha": 98.83, "beta": 89.22, "gamma": 93.37}, "sites": [["Ag", "1a", 0, 0, 0], ["Sr", "1e", 0.5, 0.5, 0], ["Br", "2i", 0.0168, 0.6834, 0.8329], ["Br", "2i", 0.4309, 0.0982, 0.8005], ["Br", "2i", 0.4667, 0.3731, 0.5753]], "relaxed_in": "r²SCAN+rVV10", "before_relaxation": {"source": "a calculated one from the Alexandria database", "space_group": "P-1", "cell": {"a": 4.93, "b": 7.723, "c": 7.943, "alpha": 97.6, "beta": 91.58, "gamma": 94.88}, "sites": [["Ag", "1a", 0, 0, 0], ["Sr", "1e", 0.5, 0.5, 0], ["Br", "2i", 0.016, 0.6821, 0.8462], ["Br", "2i", 0.3888, 0.1111, 0.8039], ["Br", "2i", 0.4452, 0.3787, 0.5846]]}}, "notes_on_the_results": {"notes": ["Through its 6 Br, Ag shares edges with 2 Ag and 4 Sr. Through its 8 Br, Sr shares edges with 4 Ag and 2 Sr.", "In r²SCAN+rVV10, a gap as narrow as this crystal's is often half the real one, or less."], "on_the_method": {"known_error": "On compounds with a large volume per atom in our tests, it missed measured formation enthalpies by 0.06 eV per atom and volumes by 1.7% on average. Its competing phases and elements may have used any of our builds. Put on one zero, their energies agreed within 0.13 meV per atom in nine of ten, but about one magnetic run in fifty ended in another state."}}, "run_times": {"relaxation_and_ground_state": ["The learned potential PET-MAD, first guess at the structure, which DFT may not use (8 atoms): 10 s on 4 vCPUs (Intel Xeon).", "r²SCAN+rVV10 single point, 2 runs (8 atoms): 8 s (54 k-points, light settings) and 17 s (36 k-points, spin-polarised) on 4 vCPUs (Intel Xeon).", "r²SCAN+rVV10 single point, 22 runs (spin-polarised): from 3 s (8 atoms, 60 k-points, light settings) to 29 s (16 atoms, 80 k-points) on 16 vCPUs, summing to 3.6 min.", "r²SCAN+rVV10 relaxation (8 atoms, 72 k-points, spin-polarised, 9 steps): 26 s on 16 vCPUs (Intel Xeon).", "r²SCAN+rVV10 single point with band energies, 2 runs (16 atoms, 80 k-points, spin-polarised): 19 s (bands at 144 k-points) and 95 s (bands at 90 k-points) on 16 vCPUs.", "Together these used 98 vCPU-minutes."]}}